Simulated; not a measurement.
{"formula": "TiPtSn", "space_group": "F-43m", "property": "relaxed structure and ground state", "method": {"name": "PBE", "program": "VASP 6.6.1", "in_general": "The crystal is relaxed with density functional theory in VASP, a plane-wave PAW code, using PBE, a GGA functional, with spin. DFT starts from a learned potential's guess (PET-MAD or PET-OMat) where that lies near the starting structure, and from the starting structure too where the guess goes far. A few collinear magnetic orders are tried wherever a moment survives, and the relaxation keeps the starting symmetry unless such an order lowers it. All this is at 0 K, for perfectly ordered crystals, without zero-point energy, spin–orbit coupling, a Hubbard U or long-range dispersion forces. VASP gives the energies, forces and stresses, and our own optimiser moves the atoms and the cell, with the stress corrected for the finite cutoff."}, "values": {"volume_Å3_per_atom": 20.13, "density_g_per_cm3": 9.94, "formation_energy_eV_per_atom": -0.822, "band_gap_eV": 0.78, "least_direct_gap_eV": 1.44, "magnetic_order": "none"}, "structure": {"cell": {"a": 6.228}, "sites": [["Ti", "4a", 0, 0, 0], ["Pt", "4c", 0.25, 0.25, 0.25], ["Sn", "4b", 0.5, 0.5, 0.5]], "relaxed_in": "PBE", "starting_structure": "a measured one from the Crystallography Open Database", "before_relaxation": {"space_group": "F-43m", "cell": {"a": 6.16}, "sites": [["Ti", "4a", 0, 0, 0], ["Pt", "4c", 0.25, 0.25, 0.25], ["Sn", "4b", 0.5, 0.5, 0.5]]}}, "measured": ["Measured at an unlisted temperature: a = 6.160 Å (Palstra et al., Journal of Magnetism and Magnetic Materials 67, 331, 1987; COD 1522660). The relaxed volume is 3.4% larger."], "notes_on_the_results": {"notes": ["Relaxed TiPtSn: space group F-43m, 3 atoms in the primitive cell, 20.13 Å³ per atom, 9.94 g/cm³", "Neighbours: Ti has 4 Pt at 2.70 Å and 6 Sn at 3.11 Å. Pt has 4 Sn at 2.70 Å and 4 Ti at 2.70 Å. Sn has 4 Pt at 2.70 Å and 6 Ti at 3.11 Å.", "Formation energy: −0.822 eV per atom, from hcp Ti (space group P6_3/mmc), fcc Pt (space group Fm-3m) and grey Sn (space group Fd-3m).", "Magnetism: no moments survive from a start with parallel spins.", "Band gap (PBE): 0.78 eV, indirect, from Γ to X. The least direct gap is 1.44 eV, at a point near k = (0.28, 0.28, 0). Here k is in the reciprocal axes of the conventional cell."]}, "run_times": {"this_calculation": ["VASP, PBE single point, 3 runs (3 atoms): from 16 s (7×7×7 k-mesh) to 2.8 min (5×5×5 k-mesh, spin-polarised, light settings) on 16 vCPUs, summing to 3.4 min.", "The learned potential PET-OMat, finite-difference Hessian to precondition DFT's relaxation (3 atoms): 12 s on 4 vCPUs (AMD EPYC).", "VASP, PBE relaxation (3 atoms, 6×6×6 k-mesh, 2 steps): 35 s on 16 vCPUs (AMD EPYC).", "VASP, PBE single point with band energies (3 atoms, 7×7×7 k-mesh, bands at 96 k-points): 31 s on 16 vCPUs (AMD EPYC).", "Together these used 72 vCPU-minutes."]}}